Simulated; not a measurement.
{"formula": "Mg2ZnAs2", "space_group": "P3m1", "property": "surface energy and band edges", "of": {"face": "(0 1 -1 1)", "terminations": ["As, with Zn at 1.27 Å beneath it as cut", "As, with Mg at 1.24 Å beneath it as cut"]}, "method": {"name": "r²SCAN on a slab, with HSE06 for the band edges that are marked so", "program": "dft", "known_error": "We haven't tested such a face's values against measurement."}, "notes": ["The cut breaks 15.8 Mg–As (2.57 to 2.91 Å) and 3.2 Zn–As (2.54 Å) bonds per nm², besides 3.2 Mg–Zn (2.98 Å) contacts, for the two new faces together.", "The slab's two sides differ, so its energy and stress are their means, and any pair of numbers is in the order of the terminations.", "The slab is bare and stoichiometric. A learned potential (PET-OMat) chose its cut and starting positions, from which r²SCAN relaxed it, with its middle held. A reconstruction may have been missed."], "caution": "Some of these results are doubtful; see the notes after them.", "structure": {"cell": {"a": 4.142, "c": 6.735}, "sites": [["Mg", "1a", 0, 0, 0], ["Mg", "1b", "1/3", "2/3", 0.3626], ["Zn", "1c", "2/3", "1/3", 0.7362], ["As", "1a", 0, 0, 0.6083], ["As", "1c", "2/3", "1/3", 0.1384]], "relaxed_in": "r²SCAN", "starting_structure": "a calculated one from the Materials Project", "slab": {"atoms": 35, "thickness_A": 22.2, "surface_cell": {"a": 4.14, "b": 7.91, "gamma": 105.2}}}, "values": {"mean_surface_energy_J_per_m2": 0.76, "ionisation_energy_eV": null, "electron_affinity_eV": null, "mean_tensile_surface_stress_averaged_over_directions_N_per_m": -0.5, "outer_atoms_move_out_from_slab_middle_A": [{"As": 0.13}, {"As": 0.18}]}, "ground_state": {"method": "r²SCAN", "program": "dft", "energy_above_hull_meV_per_atom": 9, "magnetic_order": "none"}, "notes_on_the_results": {"notes": ["Once relaxed, the slab seems to have an electric field inside, which tilts its levels from one face to the other. So its levels are unreliable, and aren't given as values.", "Relaxing moves Zn atoms by up to 1.0 Å, so the values are of a face that has rearranged, and may no longer end as it was cut.", "The remaining notes are on the crystal's structure and ground state.", "At its size, the gap in r²SCAN is typically 20 to 40% too narrow, by our tests, and can be under half the real one."]}, "run_times": {"this_property": ["The learned potential PET-OMat, first guess at the structure, which DFT may not use (5 atoms): 9 s on 4 vCPUs (AMD EPYC).", "The learned potential PET-OMat, screening and relaxations of candidate slabs, 4 runs (at most 128 atoms): from 28 s (1 face) to 2.6 min (12 faces) on 16 vCPUs (AMD EPYC), summing to 5.5 min.", "r²SCAN single point, 13 runs: from 18 s (40 atoms, 9 k-points, cell with vacuum) to 2.1 min (60 atoms, 63 k-points, cell with vacuum) on 16 vCPUs (AMD EPYC), summing to 11 min.", "r²SCAN single point, 13 runs: from 5 s (5 atoms, 100 k-points) to 72 s (5 atoms, 2,058 k-points) on 4 vCPUs (AMD EPYC), summing to 5.7 min.", "r²SCAN single point (5 atoms, 120 k-points): 8 s on 4 vCPUs (Intel Xeon Platinum 8488C).", "r²SCAN relaxation in a fixed cell, 6 runs (cell with vacuum): from 18 s (20 atoms, 12 k-points, 5 steps) to 63 s (60 atoms, 6 k-points, 6 steps) on 16 vCPUs (AMD EPYC), summing to 3.7 min.", "r²SCAN single point with band energies, 3 runs (cell with vacuum): from 61 s (30 atoms, 28 k-points, bands at 26 k-points) to 90 s (60 atoms, 9 k-points, bands at 16 k-points) on 16 vCPUs (AMD EPYC), summing to 3.7 min.", "r²SCAN single point with band energies, 2 runs (5 atoms, bands at 1 k-point): 5 s (75 k-points) and 6 s (196 k-points) on 4 vCPUs (AMD EPYC).", "HSE06 single point with band energies (5 atoms, 196 k-points, bands at 2 k-points): 28 s on 16 vCPUs (AMD EPYC).", "HSE06 single point, 3 runs (cell with vacuum): from 42 s (20 atoms, 12 k-points) to 81 s (25 atoms, 16 k-points) on 16 vCPUs (AMD EPYC), summing to 3.3 min.", "Together these used 7.8 vCPU-hours.", "These runs were for 5 cuts of its faces together."]}}